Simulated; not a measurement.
{"formula": "LaIrZn", "space_group": "Pnma", "property": "orbital make-up of the electronic states", "method": {"name": "r²SCAN, with Löwdin's projections of the states", "program": "our DFT code", "known_error": "In our tests on 61 crystals, our DFT code and VASP agreed within 0.05 eV on a centre and 1 point on a share nine times in ten, but another choice of orbitals often changes a share by 10 to 60% of itself, and typically moves a centre by 0.1 eV, or by 0.3 for an early metal's d and 0.7 for a metal's p."}, "notes": ["Our DFT code projects the states on free atoms' orbitals, made orthogonal by Löwdin's method, and our own script averages over energy, so counts and shares are approximate.", "A shell's centre is the mean energy of the middle 80% of its filled states, over all its element's atoms, and its marks are the means around their 10% and 90% points. Its count includes its share of the bonds, so a formally empty shell has one too.", "In our tests against measurement (in arXiv:1505.05245 and arXiv:2007.11150), r²SCAN put the d states of Zn and Cd 1.6 to 3.2 eV too high.", "Energies are from the Fermi level, and states are counted down to −12 eV, or −17 for La 5d and Zn 3d. A shell may have gaps between its marks, so its centre is a mean and needn't be a level. Weight in a distant band can pull a mark far out, and the centre too.", "Densities of states are of both spins, and are converged to about 5%, except beside narrow peaks and in dips. Those at the Fermi level are averaged over about 0.1 eV, so beside a steep edge they take in its tail.", "The rest of the states lies in shells that aren't named, such as most elements' outer s, or in no orbital, as between the atoms. Most metals' empty p shells aren't projected on, so their neighbours' counts and shares take in part of that weight.", "The d shell of La is wide enough to take in part of the neighbours' states, so its weight in the filled states and at the Fermi level can be too high.", "The f shell of La is empty in the free atom, so its count is mixed in from other states, and its weight in the filled states and at the Fermi level depends much on the projection.", "These states are calculated without spin–orbit coupling, which would split Ir 5d."], "values": {"filled_shells": {"La 5d": {"electrons_per_atom": 2.4, "centre_eV": -2.75, "lower_mark_eV": -5.6, "upper_mark_eV": -0.6}, "La 4f": {"electrons_per_atom": 0.2, "centre_eV": -1.89, "lower_mark_eV": -3.7, "upper_mark_eV": -0.4}, "Ir 5d": {"electrons_per_atom": 8.3, "centre_eV": -2.3, "lower_mark_eV": -3.7, "upper_mark_eV": -1.4}, "Zn 3d": {"electrons_per_atom": 10.0, "centre_eV": -7.21, "lower_mark_eV": -7.4, "upper_mark_eV": -7.0}}, "states_at_the_fermi_level_per_eV_per_atom": 0.46, "mean_states_per_eV_per_atom_in_ranges_from_the_fermi_level": {"−1.5 to 0 eV": 0.44, "−0.3 to 0 eV": 0.41, "0 to 0.3 eV": 0.52, "0 to 1.5 eV": 0.59}, "shares_at_the_fermi_level_percent": {"La 5d": 41, "Ir 5d": 19, "La 4f": 6, "Zn 3d": 1, "the rest": 33}, "states_at_the_fermi_level_per_eV_per_atom_of_its_element": {"La 5d": 0.58, "La 4f": 0.078, "Ir 5d": 0.27, "Zn 3d": 0.008}}, "structure": {"cell": {"a": 7.181, "b": 4.177, "c": 8.276}, "sites": [["La", "4c", 0.0321, 0.25, 0.1879], ["Ir", "4c", 0.2652, 0.25, 0.8815], ["Zn", "4c", 0.1398, 0.25, 0.5633]], "relaxed_in": "r²SCAN", "starting_structure": "a guess, made by putting other elements into another crystal's structure, and relaxing or resizing it with learned potentials"}, "ground_state": {"method": "r²SCAN", "program": "our DFT code", "energy_above_hull_meV_per_atom": 8, "magnetic_order": "none"}, "notes_on_the_results": {"notes": ["Within 1.5 eV of the Fermi level the density of states, per eV and atom and averaged over about 0.1 eV, is highest (0.64) at +0.45 eV. Within 1.5 eV of the Fermi level it is lowest (0.34) at −0.80 eV.", "The remaining notes are on the crystal's structure and ground state.", "The crystal lies 8 meV per atom above another structure of this formula, one built by analogy with a form of LaRhZn, in space group Pnma too but with its atoms arranged differently."]}, "run_times": {"this_property": ["Our DFT code, r²SCAN single point with density of states (12 atoms, 225 k-points, 1,152-point k-mesh for the density of states): 30 s on 16 vCPUs (AMD EPYC)."]}}